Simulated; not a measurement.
{"formula": "Y3Al5O12", "space_group": "Ia-3d", "property": "point defect", "of": {"defect": "interstitial Y"}, "method": {"name": "HSE06 supercell at one k-point, with the atoms relaxed from where r²SCAN left them after a search in PBEsol, and corrected for its size, with r²SCAN's changes of energy in a larger supercell of 160 atoms", "program": "VASP 6.6.1, with our DFT code for the band gap and the permittivities, and pydefect 0.10.1 for the correction", "known_error": "This sort of defect wasn't checked systematically, but donors' levels deeper than 0.1 eV were 0.3 eV from measured ones on average, and anion vacancies' 0.5 eV; those tests had no larger supercell and no relaxation in the hybrid."}, "notes": ["Each charge's spin was chosen in PBEsol, at a k-point that splits degenerate levels, so a higher one may be the true one. Only its likeliest places were calculated, so a lower one may have been missed. Only the nearest neighbours are listed, so longer bonds may be left out.", "The remaining notes are on the crystal's structure and ground state.", "The gap in r²SCAN is typically 20 to 30% too narrow, by our tests."], "caution": "Some of these results are doubtful; see the notes after them.", "values": {"host_band_gap_eV": 6.31, "stable_charges": null, "transition_levels": [{"charges": "+3/+2", "above_valence_band_eV": 5.17, "below_conduction_band_eV": 1.13}, {"charges": "+2/+1", "above_valence_band_eV": null, "below_conduction_band_eV": null}, {"charges": "+1/0", "above_valence_band_eV": null, "below_conduction_band_eV": null}], "capture_of_a_carrier": {"charge_before": 2, "captures": "hole", "zero_phonon_line_eV": 5.17, "relaxation_energy_eV": 0.76, "mean_phonon_energy_meV": 68, "huang_rhys_factor": 11.1, "classical_barrier_to_nonradiative_capture_eV": 6.37, "emission_peak_if_radiative_eV": 4.41, "emission_width_at_300_K_eV": 0.58}}, "structure": {"cell": {"a": 12.01}, "sites": [["Y", "24c", 0.125, 0, 0.25], ["Al", "16a", 0, 0, 0], ["Al", "24d", 0.375, 0, 0.25], ["O", "96h", 0.0307, 0.0504, 0.6489]], "relaxed_in": "r²SCAN", "starting_structure": "a measured one from the Crystallography Open Database"}, "ground_state": {"method": "r²SCAN", "program": "our DFT code", "energy_above_hull_meV_per_atom": 0, "magnetic_order": "none"}, "notes_on_the_results": {"notes": ["Charges from +3 to −1 were calculated, in a supercell of 80 atoms whose images lie 10.4 Å apart. There, at one mean-value k-point, away from Γ, VASP relaxed 23 defect structures with PBEsol, and then, with r²SCAN, the best at each charge that the defect held. A relaxation stops, often at its first step in the second functional, once it is predicted to gain under 4 meV more in the first or 8 meV in the second, and that gain is counted. One that runs out of steps may have up to 50 meV left. The size correction (after Kumagai and Oba) uses a static permittivity of 11.1.", "VASP then relaxed the perfect cell and six of the defect's structures in HSE06, on the same lattice. The perfect cell's atoms moved by up to 0.01 Å, which gained 0.02 eV, and the defect's structures were given the same moves beforehand. The valence-band top is the perfect cell's highest level, moved by r²SCAN's step from its k-point to the true top. The gap of 6.31 eV is HSE06's by our DFT code on r²SCAN's structure, plus the 0.05 eV by which relaxing widened it at the cell's k-point.", "The study in r²SCAN has these doubts. The closed shell at a charge of +1 came out unstable beside a stable open one, from whose structure it wasn't started. So a lower form or spin of it may have been missed, and its energy and levels aren't settled. By this method an electron also traps itself in the perfect crystal, by perhaps 0.25 eV, so no more than the rest of its depth binds it to the defect. The hybrid started only from its structures, so a level beside a charge of +1 isn't settled here either.", "With r²SCAN, VASP also relaxed the states that are stable or nearly so in a larger supercell, of 160 atoms whose images lie 12.0 Å apart, and corrected them likewise. That changed their energies by −0.12 eV at +3, −0.13 eV at +2, −0.19 eV at +1 and −0.17 eV at 0. HSE06 wasn't run in that cell, and its energies at those charges are given the same changes.", "As the Fermi level rises through the gap, the defect's charge seems to go from +3 to +2, then +1, then 0. (+3/+2) lies 5.17 eV above the valence-band top and 1.13 eV below the conduction-band bottom. (+2/+1) isn't settled, and came out 5.32 eV above the valence-band top and 0.98 eV below the conduction-band bottom. (+1/0) isn't settled, and came out 5.64 eV above the valence-band top and 0.67 eV below the conduction-band bottom. No negative state was found to be stable in the gap.", "Counting from the valence-band top, the study from r²SCAN's energies, in HSE06's gap of 6.26 eV on r²SCAN's structure, has (+3/+2) at 4.75 eV; (+2/0) unsettled at 5.74 eV. That study's energy at a charge of +2 isn't plain r²SCAN's, whose self-interaction tends to spread a carrier. The trapped electron's energy is taken from its orbital, as calculated in the same structure without that carrier. Not all of that study's levels are settled.", "At a charge of +3, it has 5 O at 1.99 to 2.37 Å, and one Al atom has moved 1.6 Å away from it. At a charge of +2, with one unpaired electron and 80% of the atoms' spin on two Y, it has 5 O at 2.04 to 2.34 Å, and one Al atom has moved 1.6 Å away from it. At a charge of +1, it has 6 O at 2.04 to 2.33 Å, and one Al atom has moved 1.5 Å away from it. At a charge of 0, with one unpaired electron and 90% of the atoms' spin on three Y, it has 6 O at 2.05 to 2.33 Å, and one Al atom has moved 1.5 Å away from it.", "The defect's own relaxation in HSE06 gained 0.03 eV at +3, 0.01 eV at +2, 0.02 eV at +1, 0.02 eV at 0 and 0.02 eV at −1. With self-interaction taken out, the study in r²SCAN traps an electron 1.50 eV from the conduction-band bottom, at a charge of +2. Methods can differ by half an eV or more on such a carrier, even on one structure.", "At a charge of +2 the defect can capture a hole from the valence-band top, which frees 5.17 eV. The atoms then move, by 1.9 amu^½ Å in mass-weighted distance, and give 0.76 eV to phonons, so the emission peaks at 4.41 eV. Of that relaxation, 0.34 eV is the correction for the cell's size, mostly for the ions' polarisation beyond it. The motion and its forces are only those within the cell. By the forces that set off that motion, the phonons' mean energy is 68 meV, and so the Huang–Rhys factor is 11. That makes the band 0.54 eV wide at half its height in the cold, and 0.58 eV at 300 K. The two states' parabolas cross 6.4 eV up, which is the classical barrier to capture without light. Any error in HSE06's gap passes into these energies. Stiff modes rule the phonons' mean energy, so the Huang–Rhys factor is a lower bound. In our one test, HSE06 put the emission of C in GaN 0.6 eV too low.", "HSE06 often makes so wide a gap too narrow, by a few tenths of an eV or, in the widest, by over 2 eV, so levels may lie further from one edge or both than is given, and one just inside the true gap may be missed."]}, "run_times": {"this_property": ["Our DFT code, r²SCAN single point (80 atoms, 3×3×3 k-mesh): 9 s on 16 vCPUs (AMD EPYC).", "Our DFT code, HSE06 single point with band energies (80 atoms, 2×2×2 k-mesh, bands at 1 k-point): 2.5 min on 32 vCPUs (AMD EPYC).", "Our DFT code, r²SCAN single point with band energies (80 atoms, 3×3×3 k-mesh, bands at 4 k-points): 14 s on 16 vCPUs (AMD EPYC).", "Our DFT code, r²SCAN DFPT Γ-point phonons, permittivity and Born charges with their ground state (80 atoms, 3×3×3 k-mesh, further k-points of its own for the field's response): 4.8 min on 16 vCPUs (AMD EPYC).", "pydefect, finite-size charge corrections, 42 runs: 2 to 4 s each on 4 vCPUs, summing to 1.8 min.", "Its runs, timed or not, include those on the perfect crystal, and the semilocal search for the defect's structures."]}}